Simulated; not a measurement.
{"formula": "TaWMoCr", "space_group": "F-43m", "property": "plasma frequency and Fermi velocity", "method": {"name": "r²SCAN", "program": "The DFT code and BoltzTraP2 26.3.1", "known_error": "In our tests on 28 metals, its plasma frequencies missed the measured ones by 13% in the median and were mostly too high, most of all in the magnets Fe and FeSn, at 1.7 and 2.6 times the measured."}, "notes": ["BoltzTraP2 interpolated the bands from 752 irreducible k-points. The sums over the Fermi surface are at 300 K, without spin–orbit coupling. The plasma frequency is Drude's, unscreened. All electrons are taken to have one mean free path λ, which isn't calculated. Correlations that make electrons heavier are left out.", "The remaining notes are on the crystal's structure and ground state.", "r²SCAN puts the magnetic metals Cr, Fe and Co too low in energy beside many of their compounds, so one that has been made can seem unstable, most of all where that element is among its competing phases."], "structure": {"cell": {"a": 6.239}, "sites": [["Ta", "4a", 0, 0, 0], ["W", "4b", 0.5, 0.5, 0.5], ["Mo", "4c", 0.25, 0.25, 0.25], ["Cr", "4d", 0.75, 0.75, 0.75]], "relaxed_in": "r²SCAN", "starting_structure": "a calculated one from the Alexandria database"}, "values": {"plasma_frequency_eV": 6.34, "rms_fermi_velocity_1e5_m_per_s": 6.59, "resistivity_times_mean_free_path_1e-16_ohm_m2": 8.56}, "ground_state": {"method": "r²SCAN", "program": "dft", "energy_above_hull_meV_per_atom": 133, "magnetic_order": "none"}, "notes_on_the_results": {"notes": ["On their own k-mesh, these sums have 0.54 states per eV and atom at the Fermi level."]}, "run_times": {"this_property": ["r²SCAN single point with band energies, 7 runs (4 atoms, 9×9×9 k-mesh): from 9 s (bands at 56 k-points) to 24 s (bands at 320 k-points) on 4 vCPUs, summing to 1.9 min.", "BoltzTraP2, band interpolation and Boltzmann transport, 4 runs (4 atoms, 5 bands): from 10 s (120 irreducible k-points) to 17 s (752 irreducible k-points) on 4 vCPUs (Intel Xeon), summing to 50 s.", "Together these used 11 vCPU-minutes."]}}